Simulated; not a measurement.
{"formula": "Y5Si4", "space_group": "P2_1/c", "property": "magnetic ground state among collinear orders", "method": {"name": "r²SCAN", "program": "dft", "known_error": "On metals with no moment on V to Ni or in an f shell in our tests, it told rightly whether a magnet has a net moment or is an antiferromagnet in 4 of 7, gave moments to 7 of 18 that have no magnetic order, and made weak magnets' moments several times too large. Its competing phases and elements may have used one too. Put on one zero, their energies agreed within 0.13 meV per atom in nine of ten, but about one magnetic run in fifty ended in another state."}, "notes": ["The moments are spins alone, and a site's is that within a sphere whose radius is about 0.4 of its atom's shortest bond.", "A label such as Y1 counts that element's sites, in the structure's order.", "The polarisation is averaged over about 0.1 eV.", "A crystal with this formula and space group has been made, but this one began from another, predicted structure, and needn't have the same arrangement of atoms."], "caution": "Some of these results are doubtful; see the notes after them.", "structure": {"cell": {"a": 7.628, "b": 7.688, "c": 7.472, "beta": 105.73}, "sites": [["Y", "2a", 0, 0, 0], ["Y", "4e", 0.2583, 0.181, 0.7451], ["Y", "4e", 0.2974, 0.6819, 0.9083], ["Si", "4e", 0.0094, 0.6199, 0.1225], ["Si", "4e", 0.4169, 0.026, 0.1166]], "relaxed_in": "r²SCAN", "starting_structure": "a calculated one from the Open Quantum Materials Database"}, "values": {"magnetic_order": "ferromagnetic", "kind_of_order_is_decided_in_this_method": false, "net_moment_μB_per_formula_unit": 1.23, "magnetisation_T": 0.068, "site_moments_μB": {"Y1": 0.09, "Y2": 0.08, "Y3": 0.11}, "spin_polarisation_at_fermi_level_percent": 21, "list_of_orders": [{"order": "parallel spins", "energy_meV_per_magnetic_atom": 0}, {"order": "no moments", "energy_meV_per_magnetic_atom": 7.3}]}, "ground_state": {"method": "r²SCAN", "program": "dft", "energy_above_hull_meV_per_atom": 18}, "notes_on_the_results": {"notes": ["By their coarse meshes of k-points, the list's energies can be several meV off.", "Another structure of this formula, one from the Materials Project in space group P2_1/c too but with its atoms arranged differently, lies 6 meV per atom below the crystal.", "The magnetic order is undecided, since a rougher run with opposed spins, which are slight within the atomic spheres, ended near or below parallel spins and wasn't followed up. The values are for the lowest of the other states. DFT often gives a metal weak moments that the real one lacks, so this one's may not be real.", "No state is clearly lower than this one, of those found from seven collinear starts. The list's distances and energies, per Y, are from rougher runs with fewer k-points, on the structure relaxed from parallel spins. With the two compared states relaxed and with the full k-points, the best other state lies 6.0 meV per Y higher. One rougher run, whose opposed spins are slight within the atomic spheres, ended 3.6 meV per Y above parallel spins, and isn't counted among the other states. So their lead may be smaller."]}}